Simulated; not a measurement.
{"formula": "SrRuIrGe2", "space_group": "I-4m2", "property": "Mössbauer parameters", "of": {"nucleus": "99Ru"}, "method": {"name": "r²SCAN", "program": "dft", "known_error": "In our tests its isomer shifts missed 11 measured ones by 0.06 mm/s on average, of a range of 1.9."}, "notes": ["The parameters are for atoms at rest. Velocities are for the γ ray of 89.4 keV. The coupling is eQVzz, for the excited level's tabulated quadrupole moment Q of +231 mb (Stone, IAEA, INDC(NDS)-0833, 2021).", "The isomer shift is against Ru metal, from the density at the nucleus by a straight line that is fitted to the measured shifts of 11 sites. Four of those are complex ions, which we calculated in salts of our own choice. We haven't compared this nucleus's calculated couplings with measured ones.", "Spin–orbit coupling is left out, which can move the gradients at and beside Ir. In our tests it moved some heavy elements' by next to nothing, and Bi's in Bi₂Se₃ by over half."], "structure": {"cell": {"a": 4.26, "c": 10.531}, "sites": [["Sr", "2a", 0, 0, 0], ["Ru", "2c", 0, 0.5, 0.25], ["Ir", "2d", 0, 0.5, 0.75], ["Ge", "4e", 0, 0, 0.3635]], "relaxed_in": "r²SCAN", "starting_structure": "a calculated one from the Alexandria database"}, "values": {"sites": {"Ru": {"isomer_shift_mm_per_s": -0.54, "quadrupole_coupling_mm_per_s": 0.14, "Vzz_1e21_V_per_m2": 1.79, "asymmetry": 0, "Vzz_axis": "along c"}}}, "ground_state": {"method": "r²SCAN", "program": "dft", "energy_above_hull_meV_per_atom": 0, "magnetic_order": "none"}, "notes_on_the_results": {"notes": ["By Löwdin's projections, Ru's d orbitals hold 7.52 electrons, and dxy + dx²−y² − (dxz + dyz)/2 − dz² is −0.27, with z along the axis of Vzz. These counts move charge from anions to cations, so they compare only between sites with like neighbours, and to about 0.03 electron. A positive imbalance makes Vzz more positive, but uneven p orbitals, which aren't counted, often outweigh it."]}, "run_times": {"this_property": ["r²SCAN single point with electric field gradients, 2 runs (5 atoms): 25 s (1,944 k-points) and 47 s (4,000 k-points) on 4 vCPUs (AMD EPYC).", "r²SCAN single point (5 atoms, 864 k-points): 22 s on 4 vCPUs (AMD EPYC).", "Together these used 6.3 vCPU-minutes."]}}